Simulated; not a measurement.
{"formula": "AuGaSe2", "space_group": "P4_2/m", "property": "Raman spectrum", "method": {"name": "harmonic modes at Γ, from force constants by displacements in r²SCAN+rVV10, and Born charges and Raman tensors by perturbation theory in r²SCAN, with Placzek's formula for a powder's areas at 532 nm and 300 K, off resonance", "program": "The DFT code, with our own scripts for the modes, their symmetries and their areas", "known_error": "In our tests on 40 insulators, half of 110 measured Raman lines were met within 1.4%, and nine in ten within 7%; the line of largest area was the one that is measured strongest in 8 of 10 crystals (whose spectra we took from memory), and no efficiency was set against a measured one."}, "notes": ["Strongest means of largest area. Widths aren't calculated, and a narrow line may stand taller.", "Only a few kinds of bond are examined in naming a mode's motion, so it may also stretch others.", "The values leave out spin–orbit coupling.", "The remaining notes are on the crystal's structure and ground state.", "The gap in r²SCAN+rVV10 is typically 20 to 30% too narrow, by our tests."], "caution": "Some of these results are doubtful; see the notes after them.", "values": {"lines_allowed_by_symmetry": 7, "strongest_line_cm-1": 200, "strongest_line_percent_of_area": 51, "strongest_line_efficiency_1e-9_per_cm_per_sr": 2400, "total_efficiency_1e-9_per_cm_per_sr": 4700, "lines": [{"frequency_cm-1": 67, "symmetry": "Eg", "area_percent_of_strongest": 37, "kinetic_energy_and_motion": "Se 54%, Ga 46%"}, {"frequency_cm-1": 147, "symmetry": "Bg", "area_percent_of_strongest": "<1", "kinetic_energy_and_motion": "Se 73%, Ga 27%"}, {"frequency_cm-1": 188, "symmetry": "Ag", "area_percent_of_strongest": 21, "kinetic_energy_and_motion": "Se 100%"}, {"frequency_cm-1": 194, "symmetry": "Eg", "area_percent_of_strongest": 23, "kinetic_energy_and_motion": "Ga 54%, Se 46%; stretches Ga–Se"}, {"frequency_cm-1": 200, "symmetry": "Ag", "area_percent_of_strongest": 100, "kinetic_energy_and_motion": "Se 100%"}, {"frequency_cm-1": 207, "symmetry": "Bg", "area_percent_of_strongest": 14, "kinetic_energy_and_motion": "Se 99%; stretches Au–Se"}, {"frequency_cm-1": 285, "symmetry": "Bg", "area_percent_of_strongest": "<1", "kinetic_energy_and_motion": "Ga 72%, Se 28%; stretches Ga–Se"}], "optical_modes_by_where_symmetry_allows_them": {"Raman": "2Ag + 3Bg + 2Eg", "infrared": "2Au + 4Eu", "neither Raman nor infrared": "2Bu"}, "mean_electronic_permittivity": 5.54}, "structure": {"cell": {"a": 5.976, "c": 6.378}, "sites": [["Au", "2c", 0, 0.5, 0], ["Ga", "2e", 0, 0, 0.25], ["Se", "4j", 0.252, 0.1824, 0]], "relaxed_in": "r²SCAN+rVV10", "starting_structure": "a calculated one from the Open Quantum Materials Database"}, "ground_state": {"method": "r²SCAN+rVV10", "program": "dft", "energy_above_hull_meV_per_atom": 81, "magnetic_order": "none"}, "notes_on_the_results": {"notes": ["In the vibration at 200 cm⁻¹, with the largest move of an atom taken as 0.1 Å, the first-order changes of length include +0.08 Å for Au–Se (2.42 Å long) and +0.05 Å for Ga–Se (2.45 Å long).", "With a least direct gap of only 2.77 eV in r²SCAN+rVV10, the Raman strengths are rough, and in our test a gap of 1.2 eV gave ZnO the wrong strongest line. They grow fast as a gap narrows, so any error in the gap shows in them, and a laser of 2.33 eV that is near the real gap, or above it, gives other strengths, by resonance.", "A separate calculation of its harmonic spectrum, by frozen waves, found no imaginary mode at its own wavevectors.", "The remaining notes are on the crystal's structure and ground state.", "Learned potentials relaxed some other structures of this formula and put them higher, and DFT didn't calculate them, so one may still be lower."]}, "run_times": {"this_property": ["r²SCAN+rVV10 finite-difference Γ-point phonons with their ground state (8 atoms, 96 k-points): 72 s on 16 vCPUs (Intel Xeon).", "r²SCAN DFPT permittivity and Born charges with their ground state (8 atoms, 96 k-points, further k-points of its own for the field's response): 18 s on 16 vCPUs (AMD EPYC).", "r²SCAN DFPT Raman tensors and χ⁽²⁾ with their ground state (8 atoms, 4×4×4 k-mesh, 180-point k-mesh for the density and further k-points of its own for the field's response): 95 s on 16 vCPUs (Intel Xeon).", "Together these used 49 vCPU-minutes."]}}